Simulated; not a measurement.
{"formula": "BaAs2O6", "space_group": "P6_3/mcm", "property": "band gap under pressure", "method": {"name": "r²SCAN, from cells of slightly less and more volume with the shape and atoms relaxed, at 0 K", "program": "dft", "known_error": "In our tests of r²SCAN on nine mostly stiff crystals without moments, the gap's dE/d ln V was on average 1.0 eV from the measured one and its dE/dP 7 meV per GPa, though a soft crystal's error per GPa can be many times that."}, "notes": ["The remaining notes are on the crystal's structure and ground state.", "The gap in r²SCAN is typically 20 to 30% too narrow, by our tests."], "structure": {"cell": {"a": 4.899, "c": 11.703}, "sites": [["Ba", "2a", 0, 0, 0.25], ["As", "4d", "1/3", "2/3", 0], ["O", "12k", 0.3872, 0, 0.0891]], "relaxed_in": "r²SCAN", "starting_structure": "a calculated one from the Open Quantum Materials Database"}, "values": {"gap_slope_with_pressure_meV_per_GPa": 62.7, "gap_slope_with_log_volume_eV": -7.15, "least_direct_gap_slope_with_log_volume_eV": -8.31, "hydrostatic_bulk_modulus_GPa": 114}, "ground_state": {"method": "r²SCAN", "program": "dft", "energy_above_hull_meV_per_atom": 0, "band_gap_eV": 4.3, "magnetic_order": "none"}, "notes_on_the_results": {"notes": ["With 2% less and more volume (steps of 0.02 in ln V), and the shape and atoms relaxed, the pressure changes by +2.39 and −2.17 GPa, which is a bulk modulus of 114 GPa. Each 1% of volume changes a by 0.23% and c by 0.54%.", "The r²SCAN gap changes by +141 meV when squeezed and by −145 meV when stretched, so dE/d ln V is −7.15 eV and dE/dP is 62.7 meV per GPa.", "The least direct gap changes by +168 meV when squeezed and by −164 meV when stretched, so its dE/d ln V is −8.31 eV and its dE/dP is 72.9 meV per GPa."]}, "run_times": {"this_property": ["r²SCAN relaxation in a fixed cell, 5 runs (18 atoms, 256 k-points): from 9 s to 15 s (both of those: 4 steps) on 16 vCPUs (AMD EPYC), summing to 56 s.", "r²SCAN single point with band energies, 3 runs (18 atoms, 50 k-points, bands at 28 k-points): 14 to 16 s each on 4 vCPUs (AMD EPYC), summing to 45 s.", "Together these used 18 vCPU-minutes."]}}